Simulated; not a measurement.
{"material": "amorphous C₉₂H₈ at 2.359 g/cm³", "nominal_atomic_percent": {"C": 92.0, "H": 8.0}, "how_its_cells_were_made": "Learned potentials (NEPs) cooled 6 melts of about 105 atoms (starting temperature 4000 K) at 140 to 560 K/ps, at the stated density. Of several coolings of each, the amorphous one of lowest energy was annealed by the learned potential PET-MAD. The amorphous ones were 4 from NEP89. VASP, in r²SCAN+rVV10 without spin, then relaxed each glass's atoms at 0 K. Springs hindered gas molecules from forming while it was hot. The density is an input. So fast a quench leaves far more dangling bonds than a real film has, and the composition may really crystallise or unmix.", "cell": "Number 1 of 4. One cell's values scatter about the glass's.", "atoms_in_the_cell": {"C": 95, "H": 8}, "structure": {"method": "A learned potential's quench, last relaxed in r²SCAN+rVV10 by our DFT code.", "cubic_cell_side_angstrom": 9.317, "positions_angstrom": {"C": [[8.16, 0.52, 1.26], [0.43, 2.31, 2.74], [8.22, 2.53, 2.91], [8.86, 1.3, 4.83], [7.07, 6.35, 9.16], [6.75, 0.5, 3.28], [3.92, 5.34, 2.48], [3.43, 7.78, 2.89], [3.92, 8.11, 7.28], [5.1, 1.48, 9.07], [7.57, 1.24, 2.48], [2.39, 1.08, 5.5], [2.88, 4.93, 3.4], [2.03, 1.0, 4.19], [0.46, 4.48, 5.65], [1.23, 5.7, 5.34], [6.44, 0.65, 4.73], [1.42, 1.2, 6.54], [3.82, 1.09, 5.81], [3.76, 0.86, 8.65], [8.31, 2.72, 4.44], [0.62, 1.02, 3.65], [3.71, 9.23, 2.58], [9.11, 7.55, 1.02], [5.74, 8.56, 1.13], [1.15, 8.07, 3.89], [7.86, 0.23, 4.86], [8.42, 5.8, 3.25], [3.04, 3.32, 8.59], [5.82, 2.33, 8.1], [0.65, 2.49, 1.28], [4.33, 2.83, 1.88], [7.39, 2.24, 7.42], [0.27, 3.57, 4.62], [2.16, 5.93, 4.17], [7.11, 8.81, 0.63], [2.83, 1.85, 8.51], [3.28, 2.46, 2.73], [9.24, 1.61, 0.51], [5.34, 7.15, 1.4], [0.25, 1.59, 8.46], [5.8, 4.71, 1.11], [4.62, 4.28, 1.77], [8.77, 4.46, 6.66], [3.01, 1.07, 3.09], [0.64, 6.85, 5.96], [9.16, 6.82, 7.2], [6.8, 3.67, 1.28], [7.92, 7.61, 9.3], [1.91, 6.74, 0.07], [1.06, 3.93, 0.76], [0.05, 1.3, 6.23], [5.4, 3.7, 7.91], [7.44, 5.78, 4.32], [8.21, 8.21, 4.89], [4.26, 6.77, 2.29], [5.92, 0.17, 6.95], [6.05, 6.08, 0.82], [7.28, 5.52, 8.1], [0.54, 9.02, 2.94], [3.67, 5.58, 7.93], [1.56, 1.47, 7.91], [4.55, 2.1, 5.3], [6.03, 2.03, 5.39], [6.24, 1.6, 6.83], [0.76, 6.45, 0.89], [8.63, 4.94, 2.25], [7.22, 7.14, 4.86], [3.34, 8.71, 8.43], [5.23, 6.47, 6.09], [4.77, 0.25, 1.67], [1.13, 3.27, 3.61], [2.49, 3.55, 3.33], [8.65, 1.54, 7.42], [4.52, 9.2, 6.39], [2.53, 5.6, 8.79], [4.09, 4.14, 8.01], [8.53, 5.57, 7.4], [6.7, 4.74, 4.86], [4.87, 1.63, 1.16], [7.52, 3.57, 6.69], [9.18, 8.75, 1.76], [7.08, 3.26, 5.18], [0.34, 7.84, 4.99], [5.75, 8.88, 5.6], [7.83, 3.73, 2.12], [0.39, 5.1, 1.25], [6.45, 4.53, 7.29], [6.0, 7.46, 5.46], [2.4, 8.09, 9.27], [2.11, 4.22, 9.15], [2.33, 7.29, 3.69], [4.23, 6.71, 7.1], [5.74, 5.11, 5.95], [8.74, 7.86, 8.02]], "H": [[6.44, 2.66, 1.17], [9.11, 8.85, 7.87], [6.6, 8.79, 2.99], [4.87, 4.45, 5.85], [1.96, 8.78, 0.66], [6.26, 8.91, 7.8], [9.03, 6.69, 3.24], [4.05, 2.94, 4.84]]}}, "density": {"method": "It's an input.", "g_per_cm3": 2.36}, "pressure": {"method": "The static pressure at that density, in r²SCAN+rVV10 by our DFT code.", "known_error": "It was within 1.5 GPa of VASP's in 19 films. It depends on the quench, and isn't a prediction of a deposited film's stress.", "gpa": -3.7}, "thermal_conductivity": {"method": "Calculated by the harmonic theory of Allen and Feldman, in r²SCAN+rVV10 without spin, by our plane-wave PAW DFT code. That relaxed the cell's atoms again at its volume, to 0.003 eV/Å, and found its force constants by perturbation theory, at 500 eV and the k-point (¼, ¼, ¼). They were interpolated to 4×4×4 wavevectors. The long-ranged forces of the Born charges are left out in this cell, where the filled and empty levels at that k-point, which may be a defect's, lie within 0.5 eV, and the levels there are smeared by 0.05 eV. A mode's diffusivity sums its couplings to the others by the heat flux, and we gave that sum's delta function a Gaussian's standard deviation of 2.7 meV, which is four spacings of the lower half of the modes. The modes have Bose–Einstein statistics, and the structure is frozen at every temperature. Anharmonicity, the long free paths of sound waves, any electrons' heat and a film's interfaces are left out.", "known_error": "It failed its check, and can read far too low. For 17 films of silicon nitride, silicon and carbon at room temperature, it gave a median 0.7 of the measured value, and 0.4 to 1.0 for eight in ten. It told them apart no better than one constant does. Hydrogenated silicon came out at a third of the measured value, and a bulk diamond-like carbon at under a tenth. Three carbon films read 0.8 to 1.5 at room temperature, and 0.4 to 0.9 at 100 K.", "cautions": ["Some of these results are doubtful; see the notes after them."], "at_300_k_w_per_m_k": 2.07, "along_x_y_and_z_at_300_k_w_per_m_k": [2.03, 2.52, 1.67], "by_temperature_w_per_m_k": {"100 K": 0.506, "150 K": 0.933, "200 K": 1.36, "250 K": 1.74, "300 K": 2.07, "400 K": 2.58, "500 K": 2.91, "600 K": 3.14}, "notes_on_the_results": {"cautions": ["In this cell, halving or doubling the Gaussian changes the value at 100 K by 28%."]}}, "notes_on_the_results": {"remarks": ["2 of the 6 melts ended with crystallites or stacked layers, and are left out."]}, "run_times": ["r²SCAN+rVV10 relaxation, perturbation theory and Allen–Feldman sums in our DFT code (103 atoms): 336 s on 16 vCPUs (AMD EPYC)."]}